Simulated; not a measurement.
{"formula": "Na7In3Se8", "space_group": "P-1", "property": "orbital make-up of the electronic states", "method": {"name": "r²SCAN+rVV10, with Löwdin's projections of the states", "program": "our DFT code", "known_error": "In our tests on 61 crystals, our DFT code and VASP agreed within 0.05 eV on a centre and 1 point on a share nine times in ten, but another choice of orbitals often changes a share by 10 to 60% of itself, and typically moves a centre by 0.1 eV, or by 0.3 for an early metal's d and 0.7 for a metal's p."}, "notes": ["Our DFT code projects the states on free atoms' orbitals, made orthogonal by Löwdin's method, and our own script averages over energy, so counts and shares are approximate.", "A shell's centre is the mean energy of the middle 80% of its filled states, over all its element's atoms, and its marks are the means around their 10% and 90% points. Its count includes its share of the bonds, so a formally empty shell has one too.", "Energies are from the valence-band top, and states are counted down to −17 eV. A shell may have gaps between its marks, so its centre is a mean and needn't be a level. Weight in a distant band can pull a mark far out, and the centre too.", "The shares of the highest filled and the lowest empty state are means over any states that are degenerate with them. Those within 0.3 eV can differ, since a flatter band nearby can outweigh that state.", "These states are calculated without spin–orbit coupling, which would split In 5p and Se 4p.", "The remaining notes are on the crystal's structure and ground state.", "The gap in r²SCAN+rVV10 is typically 20 to 30% too narrow, by our tests."], "caution": "Some of these results are doubtful; see the notes after them.", "structure": {"cell": {"a": 6.619, "b": 10.401, "c": 13.484, "alpha": 91.66, "beta": 90.17, "gamma": 90.33}, "sites": [["Na", "2i", 0.0163, 0.3771, 0.134], ["Na", "2i", 0.0215, 0.1401, 0.3762], ["Na", "2i", 0.2201, 0.89, 0.2263], ["Na", "2i", 0.2324, 0.3855, 0.7342], ["Na", "2i", 0.249, 0.6371, 0.4801], ["Na", "2i", 0.2421, 0.129, 0.983], ["Na", "2i", 0.3499, 0.3732, 0.3214], ["In", "2i", 0.3626, 0.6179, 0.0662], ["In", "2i", 0.3643, 0.1128, 0.5737], ["In", "2i", 0.372, 0.8447, 0.8055], ["Se", "2i", 0.2272, 0.6615, 0.6962], ["Se", "2i", 0.2393, 0.6148, 0.2444], ["Se", "2i", 0.242, 0.8344, 0.9924], ["Se", "2i", 0.2432, 0.3337, 0.5228], ["Se", "2i", 0.247, 0.0774, 0.7567], ["Se", "2i", 0.2458, 0.1572, 0.1931], ["Se", "2i", 0.2465, 0.9222, 0.4525], ["Se", "2i", 0.2472, 0.4185, 0.9532]], "relaxed_in": "r²SCAN+rVV10", "starting_structure": "a measured one from the Crystallography Open Database"}, "values": {"filled_shells": {"In 5s": {"electrons_per_atom": 1.0, "centre_eV": -5.69, "lower_mark_eV": -12.2, "upper_mark_eV": -4.2}, "In 5p": {"electrons_per_atom": 1.6, "centre_eV": null, "lower_mark_eV": null, "upper_mark_eV": -1.5}, "Se 4p": {"electrons_per_atom": 4.9, "centre_eV": -1.49, "lower_mark_eV": -3.7, "upper_mark_eV": -0.4}}, "shares_within_0.3_eV_of_the_valence_band_top_percent": {"Se 4p": 97, "In 5p": 1, "the rest": 2}, "shares_within_0.3_eV_of_the_conduction_band_bottom_percent": {"Se 4p": 27, "In 5s": 25, "In 5p": 3, "the rest": 45}, "shares_of_the_highest_filled_state_percent": {"Se 4p": 98, "In 5p": 1, "the rest": 2}, "shares_of_the_lowest_empty_state_percent": {"In 5s": 24, "Se 4p": 20, "In 5p": 3, "the rest": 52}}, "ground_state": {"method": "r²SCAN+rVV10", "program": "our DFT code", "energy_above_hull_meV_per_atom": 1, "magnetic_order": "none"}, "notes_on_the_results": {"notes": ["Part of In 5p lies far down, among the s bands, which pull its lower mark down to −11.9 eV, and can pull its centre too, which comes out at −4.74 eV, so neither is given as a value.", "The rest of the states lies in shells that aren't named, such as most elements' outer s, or in no orbital, as between the atoms. At the conduction-band bottom it is so large that the named shells are a poor description. Most metals' empty p shells aren't projected on, so their neighbours' counts and shares take in part of that weight."]}, "run_times": {"this_property": ["Our DFT code, r²SCAN+rVV10 single point with density of states (36 atoms, 36 k-points, 270-point k-mesh for the density of states): 17 min on 16 vCPUs (AMD EPYC)."]}}